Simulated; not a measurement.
{"formula": "BaSr2Au2", "space_group": "P2_1/m", "property": "electric field gradients and quadrupole couplings", "method": {"name": "r²SCAN", "program": "dft", "known_error": "These runs use's own PAW data, which differ from the ground state's."}, "notes": ["The gradients are for atoms at rest. Vzz is the tensor's principal value of largest size. A coupling is the size of eQVzz/h, for the isotope's tabulated quadrupole moment Q (Stone, IAEA, INDC(NDS)-0833, 2021). A site's number counts its element's sites in the structure's order.", "Spin–orbit coupling is left out, which can move the gradients at and beside Au. In our tests it moved some heavy elements' by next to nothing, and Bi's in Bi₂Se₃ by over half."], "caution": "Some of these results are doubtful; see the notes after them.", "structure": {"cell": {"a": 6.082, "b": 5.019, "c": 12.006, "beta": 99.01}, "sites": [["Ba", "2e", 0.0907, 0.25, 0.2858], ["Sr", "2e", 0.2556, 0.25, 0.9694], ["Sr", "2e", 0.3918, 0.25, 0.6186], ["Au", "2e", 0.7244, 0.25, 0.8657], ["Au", "2e", 0.8594, 0.25, 0.5191]], "relaxed_in": "r²SCAN", "starting_structure": "a calculated one from the Alexandria database"}, "values": {"sites": {"Ba": {"Vzz_1e21_V_per_m2": 10.2, "asymmetry": 0.02, "isotope": "137Ba", "quadrupole_coupling_size_MHz": 58.1, "highest_NQR_line_MHz": 29.1}, "Sr1": {"Vzz_1e21_V_per_m2": 2.01, "asymmetry": 0.99, "isotope": "87Sr", "quadrupole_coupling_size_MHz": 14.8, "highest_NQR_line_MHz": 2.25}, "Sr2": {"Vzz_1e21_V_per_m2": -3.92, "asymmetry": 0.17, "isotope": "87Sr", "quadrupole_coupling_size_MHz": 28.9, "highest_NQR_line_MHz": 4.81}, "Au1": {"Vzz_1e21_V_per_m2": 9.43, "asymmetry": 0.92, "Vzz_axis": "along b", "isotope": "197Au", "quadrupole_coupling_size_MHz": 125, "highest_NQR_line_MHz": 70.5}, "Au2": {"Vzz_1e21_V_per_m2": 15.0, "asymmetry": 0.57, "Vzz_axis": "along c", "isotope": "197Au", "quadrupole_coupling_size_MHz": 198, "highest_NQR_line_MHz": 104}}}, "ground_state": {"method": "r²SCAN", "program": "dft", "energy_above_hull_meV_per_atom": 27, "magnetic_order": "none"}, "notes_on_the_results": {"notes": ["By Löwdin's projections in the DFT code, Au1's d orbitals hold 9.70 electrons, and dxy + dx²−y² − (dxz + dyz)/2 − dz² is 0.00, with z along the axis of Vzz; Au2's d orbitals hold 9.70 electrons, and dxy + dx²−y² − (dxz + dyz)/2 − dz² is 0.00, with z along the axis of Vzz. These counts move charge from anions to cations, so they compare only between sites with like neighbours, and to about 0.03 electron. A positive imbalance makes Vzz more positive, but uneven p orbitals, which aren't counted, often outweigh it.", "The gradient at Au1 and Au2 is less sure than the known error says. Those of linear gold(I) were 11 to 38% too small, and those of square-planar gold(III) up to 1.9 mm/s off, most of all where the measured one is near zero.", "At Ba, Sr1 and Sr2, a coarser mesh of k-points may change the gradient by up to a quarter, or by 0.04 × 10²¹ V/m² where it is small.", "Where the asymmetry is near 1, Vzz's sign and axis say little."]}, "run_times": {"this_property": ["r²SCAN single point with electric field gradients (10 atoms, 1,144 k-points): 68 s on 16 vCPUs (Intel Xeon).", "r²SCAN single point with electric field gradients on a coarser k-mesh as a check (10 atoms, 512 k-points): 4.2 min on 4 vCPUs (Intel Xeon).", "r²SCAN single point (10 atoms, 240 k-points): 18 s on 16 vCPUs (AMD EPYC).", "Together these used 40 vCPU-minutes."]}}